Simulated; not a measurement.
{"formula": "C10H13N2O7Re", "space_group": "P-1", "property": "band gap", "method": {"name": "HSE06, without phonons or spin–orbit coupling, but for the values that name the coupling", "program": "dft", "known_error": "In our tests on crystals of molecules or rare-gas atoms, HSE06's gap was 2 to 4.6 eV narrower than our G₀W₀'s and 3.8 narrower than one measured band gap, though 0.3 above one edge of absorption."}, "notes": ["The change that spin–orbit coupling makes to the gap is from HSE06 made self-consistent with it.", "Coordinates of k are in the reciprocal axes of the conventional cell."], "caution": "The crystal's structure or ground state is in some doubt; see the notes after the results.", "values": {"band_gap_eV": 4.8, "gap_type": "indirect", "valence_top_at": "zone-boundary point k = (0.5, 0.5, 0)", "conduction_bottom_at": "Γ", "least_direct_gap_eV": 4.83, "least_direct_gap_at": "zone-boundary point k = (0.5, 0, 0)", "band_gap_with_spin_orbit_eV": 4.69, "gap_type_with_spin_orbit": "indirect, but nearly direct", "least_direct_gap_with_spin_orbit_eV": 4.71}, "structure": {"cell": {"a": 6.664, "b": 8.412, "c": 11.411, "alpha": 86.71, "beta": 78.27, "gamma": 84.77}, "sites": [["N", "2i", 0.1257, 0.1182, 0.0871], ["N", "2i", 0.2453, 0.1726, 0.2949], ["H", "2i", -0.0229, 0.1474, 0.0789], ["H", "2i", 0.1209, 0.3623, 0.1221], ["H", "2i", 0.1413, 0.4336, 0.4543], ["H", "2i", 0.129, 0.2575, 0.3237], ["H", "2i", 0.1956, 0.0534, 0.0137], ["H", "2i", 0.2707, 0.3896, 0.7742], ["H", "2i", 0.231, 0.6896, 0.7608], ["H", "2i", 0.3224, 0.2953, 0.0043], ["H", "2i", 0.3289, 0.1521, 0.3605], ["H", "2i", 0.3486, 0.4779, 0.2246], ["H", "2i", 0.4743, 0.3901, 0.6472], ["H", "2i", 0.4347, 0.688, 0.6363], ["H", "2i", 0.4473, 0.5744, 0.8943], ["Re", "2i", 0.1418, 0.9497, 0.2423], ["C", "2i", 0.1416, 0.0276, 0.6844], ["C", "2i", 0.0948, 0.7674, 0.1632], ["C", "2i", 0.1793, 0.4643, 0.6121], ["C", "2i", 0.1828, 0.8271, 0.3817], ["C", "2i", 0.233, 0.2626, 0.0923], ["C", "2i", 0.333, 0.4553, 0.6913], ["C", "2i", 0.3748, 0.6239, 0.7202], ["C", "2i", 0.3768, 0.2331, 0.1824], ["C", "2i", 0.4701, 0.9076, 0.8631], ["C", "2i", 0.4741, 0.3867, 0.1952], ["O", "2i", 0.0028, 0.5272, 0.6425], ["O", "2i", 0.0692, 0.6597, 0.1103], ["O", "2i", 0.2463, 0.4047, 0.5062], ["O", "2i", 0.2009, 0.7586, 0.4708], ["O", "2i", 0.3137, 0.0146, 0.637], ["O", "2i", 0.2955, 0.8833, 0.9187], ["O", "2i", 0.4592, 0.9546, 0.1545]], "relaxed_in": "r²SCAN+rVV10", "starting_structure": "a measured one from the Crystallography Open Database"}, "ground_state": {"method": "r²SCAN+rVV10", "program": "dft", "energy_above_hull_meV_per_atom": 136, "band_gap_eV": 3.92, "band_gap_with_spin_orbit_eV": 3.82, "magnetic_order": "none"}, "notes_on_the_results": {"notes": ["The remaining notes are on the crystal's structure and ground state.", "The crystal's relaxation moved far from the starting structure.", "Its volume ends 7% smaller than in the measured structure from which it began. The calculation leaves out thermal and zero-point expansion."]}, "run_times": {"this_property": ["HSE06 single point with band energies (66 atoms, 12 k-points, bands at 6 k-points): 40 s on 32 vCPUs (Intel Xeon).", "HSE06 single point with band energies (66 atoms, 8 k-points, bands at 2 k-points): 36 s on 16 vCPUs (AMD EPYC).", "HSE06+SOC single point with band energies (66 atoms, 8 k-points, bands at 2 k-points): 4.3 min on 32 vCPUs (Intel Xeon).", "Together these used 2.8 vCPU-hours."]}}